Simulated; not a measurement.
{"formula": "Y2RuIr3Ga4", "space_group": "P-4m2", "property": "relaxed structure and formation energy", "method": {"name": "r²SCAN", "program": "our DFT code", "known_error": "On alloys and other crystals with few anions or none in our tests, it missed measured formation enthalpies by 0.05 eV per atom and volumes by 1.5% on average. Its competing phases and elements may have used any of our builds. Put on one zero, their energies agreed within 0.13 meV per atom in nine of ten, but about one magnetic run in fifty ended in another state."}, "notes": ["A learned potential took the relaxation's first steps, and DFT finished it. No distortion of lower symmetry was looked for, except any that an order of spins or orbitals brings, so the crystal may be unstable against one.", "The values with spin–orbit coupling rest on a further run, with no atom moved. All the others leave it out. In our tests on six compounds, our DFT code and VASP differed by 0.01 eV per atom on average in the coupling's effect on the formation energy.", "The hull is built from a list of measured and predicted phases of these elements, in the same method. Most of those were relaxed by a learned potential and then loosely by DFT, which in a few left the potential's cell as it was.", "In our tests the cohesive energies of 22 transition metals missed by 0.4 eV per atom on average, and a compound carries its elements' errors in proportion.", "The states at the Fermi level are averaged over about 0.1 eV.", "A label such as Ir1 counts that element's sites, in the structure's order.", "The formation energy is relative to hcp Y (ferromagnetic in r²SCAN, unlike the real metal; the moments lower that metal by about 40 meV per Y atom), hcp Ru, fcc Ir and α-Ga.", "Our list of phases has no other structure of this formula, so none was compared."], "structure": {"cell": {"a": 4.298, "c": 9.763}, "sites": [["Y", "2g", 0, 0.5, 0.2272], ["Ru", "1a", 0, 0, 0], ["Ir", "1b", 0.5, 0.5, 0], ["Ir", "2g", 0, 0.5, 0.628], ["Ga", "1c", 0.5, 0.5, 0.5], ["Ga", "1d", 0, 0, 0.5], ["Ga", "2g", 0, 0.5, 0.8766]], "relaxed_in": "r²SCAN", "before_relaxation": {"source": "a calculated one from the Alexandria database", "space_group": "P-4m2", "cell": {"a": 4.318, "c": 9.915}, "sites": [["Y", "2g", 0, 0.5, 0.2275], ["Ru", "1a", 0, 0, 0], ["Ir", "1b", 0.5, 0.5, 0], ["Ir", "2g", 0, 0.5, 0.629], ["Ga", "1c", 0.5, 0.5, 0.5], ["Ga", "1d", 0, 0, 0.5], ["Ga", "2g", 0, 0.5, 0.8754]]}}, "values": {"formation_energy_eV_per_atom": -0.724, "energy_above_hull_meV_per_atom": 44, "cohesive_energy_eV_per_atom": 5.45, "band_gap_eV": 0.0, "states_at_fermi_level_per_eV_per_atom": 0.44, "unenhanced_sommerfeld_coefficient_mJ_per_K2_per_mol_of_atoms": 1.04, "density_g_per_cm3": 10.44, "volume_Å3_per_atom": 18.04, "magnetic_order": "none", "formation_energy_with_spin_orbit_eV_per_atom": -0.709, "band_gap_with_spin_orbit_eV": 0.0, "states_at_fermi_level_with_spin_orbit_per_eV_per_atom": 0.46, "dimensions_of_bonding": 3, "is_polar": false, "nearest_neighbours_Å": {"Ir–Ga": 2.43, "Ru–Ga": 2.46, "Y–Ru": 3.09}, "neighbours": {"Y": "2 Ru at 3.09 Å, 6 Ir (2 at 3.09 and 4 at 3.35 Å) and 9 Ga (4 at 3.20 and 5 at 3.42 Å)", "Ru": "4 Ga at 2.46 Å, 4 Ir at 3.04 Å and 4 Y at 3.09 Å [distorted cuboctahedron]", "Ir1": "4 Ga at 2.46 Å, 4 Ru at 3.04 Å and 4 Y at 3.09 Å [distorted cuboctahedron]", "Ir2": "5 Ga (1 at 2.43 and 4 at 2.49 Å) and 4 Y at 3.35 Å", "Ga1 and Ga2": "4 Ir at 2.49 Å, 4 Ga at 3.04 Å and 4 Y at 3.42 Å", "Ga3": "3 Ir (1 at 2.43 and 2 at 2.46 Å), 2 Ru at 2.46 Å and 4 Y at 3.20 Å"}, "shortest_distances_of_other_pairs_Å": {"Ir–Ir": 3.94}, "lowest_mixture_of_other_formulas": [{"formula": "Y2Ir3Ga5", "space_group": "Ibam", "share_of_atoms": 0.75, "formation_energy_eV_per_atom": -0.843, "structure_is_from": "Alexandria"}, {"formula": "Ru", "share_of_atoms": 0.1}, {"formula": "YIr2", "space_group": "Fd-3m", "share_of_atoms": 0.075, "formation_energy_eV_per_atom": -0.872, "structure_is_from": "the Materials Project"}, {"formula": "YIrGa", "space_group": "Pnma", "share_of_atoms": 0.075, "formation_energy_eV_per_atom": -0.944, "structure_is_from": "the Materials Project"}], "energy_above_that_mixture_meV_per_atom": 44}, "notes_on_the_results": {"notes": ["No lower state came from starting with parallel or opposed spins."]}, "run_times": {"relaxation_and_ground_state": ["The learned potential PET-MAD, first guess at the structure, which DFT may not use (10 atoms): 11 s on 4 vCPUs (Intel Xeon).", "Our DFT code, r²SCAN single point, 9 runs (10 atoms): from 10 s (196 k-points, light settings) to 24 s (486 k-points) on 4 vCPUs (AMD EPYC), summing to 2.6 min.", "Our DFT code, r²SCAN single point, 3 runs (20 atoms, spin-polarised, light settings): from 16 s (98 k-points) to 22 s (128 k-points) on 16 vCPUs (AMD EPYC), summing to 57 s.", "Our DFT code, r²SCAN relaxation (10 atoms, 216 k-points, 5 steps): 21 s on 4 vCPUs (AMD EPYC).", "Our DFT code, r²SCAN relaxation (10 atoms, 486 k-points, 5 steps): 18 s on 16 vCPUs (AMD EPYC).", "Our DFT code, r²SCAN single point with band energies (10 atoms, 256 k-points, bands at 126 k-points): 14 s on 16 vCPUs (AMD EPYC).", "Our DFT code, r²SCAN single point with density of states (10 atoms, 147 k-points, 1,176-point k-mesh for the density of states): 31 s on 4 vCPUs (AMD EPYC).", "Our DFT code, r²SCAN+SOC single point with density of states (10 atoms, 147 k-points, 1,176-point k-mesh for the density of states): 40 s on 16 vCPUs (AMD EPYC).", "Together these used 49 vCPU-minutes."]}}